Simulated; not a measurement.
{"formula": "BaB4S7", "space_group": "Pmn2_1", "property": "refractive index and optical absorption", "method": {"name": "r²SCAN by independent particles, moved to HSE06's gap, without excitons, local fields, phonons or spin–orbit coupling", "program": "dft", "known_error": "In our tests on 54 crystals with direct gaps over 1.2 eV, it missed the refractive index measured below the gap by 3% on average, while Abbe numbers were about a quarter too high, and absorption near the edge was often only half the measured."}, "notes": ["The onsets share the error of HSE06's gap. In our tests on 150 semiconductors to which it gave 1 to 4 eV, HSE06 missed the measured gap by 0.3 eV on average, and was up to about 1 eV too narrow in ionic ones.", "The remaining notes are on the crystal's structure and ground state.", "The gap in r²SCAN is typically 20 to 30% too narrow, by our tests."], "values": {"refractive_index_at_long_wavelengths": 2.42, "electronic_permittivity": 5.87, "refractive_index_at_589_nm": 2.52, "refractive_index_at_589_nm_by_polarisation": {"along a": 2.52, "along b": 2.49, "along c": 2.53}, "birefringence_at_long_wavelengths": 0.03, "birefringence_at_589_nm": 0.038, "abbe_number": 22, "onset_of_direct_absorption_at_1_per_μm_eV": 4.12, "onset_above_band_gap_eV": 0.34, "onset_of_direct_absorption_at_10_per_μm_eV": 4.33, "direct_absorption_at_589_nm_per_μm": 0, "efficiency_of_an_ideal_solar_cell_0.5_μm_thick_by_direct_absorption_percent": 0.0}, "structure": {"cell": {"a": 13.388, "b": 5.581, "c": 5.38}, "sites": [["Ba", "2a", 0, 0.1987, 0], ["B", "4b", 0.1243, 0.6715, 0.4076], ["B", "4b", 0.248, 0.1761, 0.4302], ["S", "2a", 0, 0.8093, 0.5247], ["S", "4b", 0.1284, 0.7126, 0.0527], ["S", "4b", 0.1283, 0.3415, 0.5037], ["S", "4b", 0.2371, 0.8459, 0.5536]], "relaxed_in": "r²SCAN", "starting_structure": "a calculated one from the Alexandria database"}, "ground_state": {"method": "r²SCAN", "program": "dft", "energy_above_hull_meV_per_atom": 15, "magnetic_order": "none"}, "notes_on_the_results": {"notes": ["Every transition is moved up by 0.62 eV, which makes the least direct gap 3.78 eV, as in HSE06. That is also its band gap.", "The transition across r²SCAN's least direct gap, at Γ, is weak: its Kane energy 2|p|²/m is 0.09 eV, as a mean over polarisations (0.00 along a, 0.00 along b and 0.26 along c). The first transition at that point whose mean Kane energy is 1 eV or more lies 1.56 eV higher.", "Direct absorption that is under 1 per μm, but can still matter in a thick piece, begins at the least direct gap of 3.78 eV.", "The polarisations' onsets lie close together: their spread, from where one reaches 1 per μm to where all do, is 0.07 eV.", "Up to 11 eV, the mean ε₂, smoothed, has a peak of 11 at 6.9 eV."]}, "run_times": {"this_property": ["HSE06 single point with band energies (24 atoms, 18 k-points, bands at 10 k-points): 55 s on 16 vCPUs (AMD EPYC).", "r²SCAN single point with independent-particle optics, 2 runs (24 atoms, 48 k-points): 34 s (1 k-point for the optics, 51 empty bands) and 7.2 min (92 empty bands) on 4 vCPUs (AMD EPYC).", "Together these used 46 vCPU-minutes."]}}